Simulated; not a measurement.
{"formula": "KNa2O(OH)", "space_group": "I4mm", "property": "point defect", "of": {"defect": "interstitial O"}, "method": {"name": "r²SCAN supercell at one k-point, searched from several starting structures in PBEsol, corrected for its size, and set against HSE06's band edges", "program": "VASP 6.6.1, with our DFT code for the band edges and the permittivity, and pydefect 0.10.1 for the correction"}, "notes": ["Charges from +2 to −2 were calculated, in a supercell of 54 atoms whose images lie 9.8 Å apart. There, at one mean-value k-point, away from Γ, VASP relaxed 18 defect structures with PBEsol, and then, with r²SCAN, the best at each charge that the defect held. A relaxation stops, often at its first step in the second functional, once it is predicted to gain under 4 meV more in the first or 8 meV in the second, and that gain is counted. One that runs out of steps may have up to 50 meV left. The size correction (after Kumagai and Oba) uses a static permittivity of 8.2 to 14.2 by axis.", "Only its likeliest places were calculated, so a lower one may have been missed. Only the nearest neighbours are listed, so longer bonds may be left out. HSE06 often makes so wide a gap too narrow, by a few tenths of an eV or, in the widest, by over 2 eV, so levels may lie further from one edge or both than is given, and one just inside the true gap may be missed. The edges' error also passes into the formation energies of charged states, and of those with a shallow or localised carrier.", "The remaining notes are on the crystal's structure and ground state.", "The gap in r²SCAN is typically 20 to 30% too narrow, by our tests."], "caution": "Some of these results are doubtful; see the notes after them.", "structure": {"cell": {"a": 3.901, "c": 10.448}, "sites": [["K", "2a", 0, 0, 0], ["Na", "4b", 0, 0.5, 0.2416], ["O", "2a", 0, 0, 0.364], ["O", "2a", 0, 0, 0.6302], ["H", "2a", 0, 0, 0.4601]], "relaxed_in": "r²SCAN", "starting_structure": "a calculated one, made by putting other elements into a structure from the Materials Project or the Crystallography Open Database and relaxing it with the learned potential PET-OMat"}, "values": {"host_band_gap_eV": 3.84, "stable_charges": [0, -2], "further_charges_may_be_stable": true, "transition_levels": [{"charges": "0/-2", "above_valence_band_eV": 2.65, "below_conduction_band_eV": 1.2}], "formation_energy_with_fermi_level_at_valence_band_top_eV": {"0": 0.9, "-2": 6.2}, "formation_energy_with_fermi_level_in_mid_gap_eV": 0.9, "growth_for_these_energies": {"favours_the_defect": "most", "chemical_potentials_from_elements_at_0_K_eV": {"O": -1.1}, "in_equilibrium_with": ["the phases into which the crystal would decompose, in its place", "O₂ gas at 1000 K and 1 bar"]}, "opposite_growth": {"chemical_potentials_from_elements_at_0_K_eV": {"O": -3.61}, "in_equilibrium_with": ["the phases into which the crystal would decompose, in its place", "H₂ gas at 1000 K and 1 bar", "elemental K", "solid KOH from the Materials Project"], "adds_to_formation_energy_eV": 2.51}}, "ground_state": {"method": "r²SCAN", "program": "our DFT code", "energy_above_hull_meV_per_atom": 41, "magnetic_order": "none"}, "notes_on_the_results": {"notes": ["Aligned by the mean electrostatic potential, HSE06's valence-band top lies 0.73 eV below r²SCAN's, and its conduction-band bottom 0.13 eV above r²SCAN's, whose gap is 2.98 eV with the supercell's settings. Unless it is said below, a deep level stays put while those edges move, so its depth changes by that edge's shift.", "The level (0/−2) takes more than one electron at once, but there the charge −1 lies 0.08 eV higher with its hole self-trapped (and its self-interaction taken out), so near that a negative U isn't shown.", "At a charge of −2, it has 1 H at 1.02 Å, and 2 H atoms have moved 0.9 to 1.1 Å off their sites. At a charge of 0, it has 1 O at 1.49 Å and 1 H at 1.61 Å, and one H atom has moved 1.1 Å away from it.", "These energies put the crystal 41 meV per atom above its competing phases of other formulas, so it is taken as level with them, which narrows the chemical potentials' range or fixes them. From its element at 0 K, whatever else that would form, it costs 1.10 eV less.", "The following capture's numbers are only for information, and aren't settled, since one of its two states is never stable. At a charge of −1 the defect can capture an electron from the conduction-band bottom, which frees 1.28 eV. The atoms then move, by 5.5 amu^½ Å in mass-weighted distance, and give 1.96 eV to phonons, which is more than that, so it gives off no light. Of that relaxation, 0.65 eV is the correction for the cell's size, mostly for the ions' polarisation beyond it. The motion and its forces are only those within the cell. By the forces that set off that motion, the phonons' mean energy is 52 meV, and so the Huang–Rhys factor is 38. The two states' parabolas cross 0.06 eV up, which is the classical barrier to capture without light. Any error in HSE06's gap passes into these energies. This capture is at the level (−1/−2), 2.57 eV above the valence-band top and 1.28 eV below the conduction-band bottom. That isn't among the levels above, since the state at a charge of −1 misses being stable by 0.08 eV where it comes nearest. In that state the hole traps itself. It is shared by two O, which close from 2.56 to 2.35 Å and hold 56% and 31% of its orbital. Farther out, one H at 1.57 Å moves most, by 1.29 Å.", "At a charge of +1, r²SCAN's own state would be stable. It is left out, since this method can't put a further hole's energy on the same footing as the trapped first one's, so the defect may well turn positive.", "These further numbers aren't settled. A state at a charge of +1 isn't counted, since this method can't put a further, loosely held hole on the same footing as the trapped first one. If it is counted, then by r²SCAN's own states, at +2, +1, 0, −1 and −2, without the trapped one, (+1/0) lies 0.60 eV above the valence-band top.", "With the Fermi level at the valence-band top, the formation energy is 3.63 eV at a charge of −1. By these runs that charge is never stable.", "H₂ and O₂ are taken as no richer than at 1000 K and 1 bar, and all else is at 0 K. With the Fermi level less than 0.74 eV below the conduction-band bottom its energy is below zero, so it would form until it had pushed the Fermi level back."], "on_the_method": {"known_error": "This sort of defect wasn't checked systematically, but donors' levels deeper than 0.1 eV were 0.4 eV from measured ones on average, and anion vacancies' 0.6 eV; formation energies were 0.5 eV off for Schottky and Frenkel pairs, nearly all in halides, and a like calculation of neutral oxygen vacancies was 0.8 eV off."}}, "run_times": {"this_property": ["Our DFT code, r²SCAN single point (6 atoms, 128 k-points): 5 s on 4 vCPUs (Intel Xeon).", "Our DFT code, HSE06 single point with band energies, 2 runs (6 atoms, 147 k-points): 2.6 min (bands at 2 k-points) and 2.7 min (bands at 1 k-point) on 16 vCPUs (Intel Xeon).", "Our DFT code, r²SCAN single point with band energies (6 atoms, 243 k-points, bands at 4 k-points): 5 s on 4 vCPUs (Intel Xeon).", "Our DFT code, r²SCAN DFPT Γ-point phonons, permittivity and Born charges with their ground state (6 atoms, 128 k-points, further k-points of its own for the field's response): 17 s on 4 vCPUs (Intel Xeon).", "pydefect, finite-size charge corrections, 26 runs: 2 to 4 s each on 4 vCPUs (AMD EPYC), summing to 74 s.", "Its runs, timed or not, include those on the perfect crystal, and any on an element, but not those behind its hull of competing phases."]}}